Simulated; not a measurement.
{"material": "amorphous Zr₀.₆Hf₀.₄O₂ on Si", "family": "amorphous insulators on silicon, germanium and other cubic channels", "design": {"channel": "Si", "host": "Zr", "guest": "Hf", "share": 0.4, "nitrogen": 0}, "what": "one periodic stack of amorphous Zr₀.₆Hf₀.₄O₂ and Si(001), with two interfaces", "formula": "Hf14Zr21O86Si88", "method": "A stack is periodic, with two abrupt interfaces on Si(001), and has no native oxide, interlayer, hydrogen or fixed charge. The insulator has just enough extra anions to take the electrons of the faces' cut bonds. The insulator was melted and quenched between the faces by the learned potential PET-MAD, with every mass set to 25 u, under restraints that keep the channel whole, its back bonds free of anions, the anions apart and the film unpolarised. Then r²SCAN relaxed it for up to about eight steps at one k-point, with the channel's inner planes held, and lined up the two sides by the potentials at their atoms. The insulator's edges are medians over 6 cells of the glass alone, which PET-MAD quenched and r²SCAN relaxed. They are from PBE0 with 1/ε∞ of exact exchange, in one snapshot of PET-MAD's zero-point and 300 K vibrations. The channel's edges are HSE06's at r²SCAN's lattice, with the valence edge raised as spin–orbit coupling raises r²SCAN's. The code is our DFT code, but for the channel's lattice and spin–orbit shift and the glass's ε∞, which are VASP's.", "check_against_measurements": {"summary": "This method failed its check, against internal photoemission from one group on 12 channels and photoemission from seven groups on silicon. Between channels, a change in the insulator's conduction edge over the channel's valence edge was 0.68 eV off (root mean square), where 0.5 was allowed and predicting no change gives 0.70. A change of insulator was 0.69 eV off for electrons, against 0.64, and 0.87 for holes, against 0.92. Without silica, both were about twice as far off as predicting no change. Against internal photoemission, the conduction edges of insulators other than silica lay 0.5 eV too low on silicon, on average, and 0.5 eV too high on germanium. Barriers for holes were 0.7 eV too high on average, and Al₂O₃'s and HfO₂'s on silicon 0.9 to 2.3 eV too high. Nine of the alloy channels weren't compared, SiGe among them. The channel's gap, which the barrier for electrons subtracts, is unchecked, as are the density, the permittivity and the bonds.", "properties": {}}, "caveats": ["The potential feels no long-range field, and it sets where the ions near the interface end up, and so the interface's dipole. Melting eight pairs again in r²SCAN moved their mean barriers by up to 0.7 eV, and the standard errors leave that out.", "A stack has a gap if r²SCAN gives it over 0.3 eV at its one k-point. The others are averaged in, and the mean is unsound if they are the majority.", "By our own rule, a cell is partly crystallised if its cations' strongest Bragg peak is over half a perfect crystal's. Glassy ones have 0.15 to 0.4 of it, and some lie between.", "The hybrid's gaps of these glasses can miss those of real films by about 2 eV either way. Silica's is 9.9 eV against a measured 8.9 (Afanas'ev and Stesmans, 2000)."], "why_null": "On silicon, melts by this potential put the conduction edges of Al₂O₃, AlN and ZrO₂ 0.9 to 1.7 eV below those from internal photoemission, so such melts' barriers are left null where the cations are mostly Al or mostly Zr.", "against_photoemission": "This very pair wasn't compared. In the check's ZrO₂ on Si, the insulator's conduction edge over the channel's valence edge is 0.57 eV below the median of 3 series of measurements (whose values span 1.0 eV), and the barrier for holes is 0.30 eV above the median of 3 series of measurements (whose values span 0.6 eV). This design may miss by another amount.", "this_stack": {"electron_barrier_ev": null, "hole_barrier_ev": null, "r2scan_gap_at_one_k_point_ev": 1.22}, "mean_of_all_stacks": {"electron_barrier_ev": null, "hole_barrier_ev": null, "percent_with_a_gap": 100.0}, "partly_crystallised": false, "strongest_bragg_peak_of_the_cations": 0.404, "mean_atom_of_the_channel_faces": {"bonds_to_insulator_anions": 2.0, "bonds_to_insulator_cations": 0.0, "bonds_along_the_face": 0.0, "share_with_under_four_bonds": 0.0}, "largest_force_left_ev_angstrom": 0.068, "quench_ps": 14.4, "structure_from_learned_potential": {"lattice_angstrom": [[10.88, 0.0, 0.0], [0.0, 10.88, 0.0], [0.0, 0.0, 29.256]], "sites_fractional": [["Si", 0.9809, 0.9777, 0.458], ["Si", 0.2816, 0.2618, 0.4711], ["Si", 0.0306, 0.5344, 0.4743], ["Si", 0.2354, 0.7318, 0.4547], ["Si", 0.5212, 0.0269, 0.4672], ["Si", 0.7314, 0.233, 0.4667], ["Si", 0.4797, 0.4802, 0.4692], ["Si", 0.7755, 0.7748, 0.4648], ["Si", 0.126, 0.3728, 0.4279], ["Si", 0.3801, 0.1287, 0.4186], ["Si", 0.1235, 0.8737, 0.4126], ["Si", 0.3767, 0.6125, 0.4162], ["Si", 0.6239, 0.3763, 0.4212], ["Si", 0.8693, 0.1259, 0.4179], ["Si", 0.6238, 0.8765, 0.4214], ["Si", 0.8797, 0.623, 0.4223], ["Si", 0.0016, 0.2532, 0.3753], ["Si", 0.2534, 0.0037, 0.3717], ["Si", 0.9966, 0.7451, 0.3706], ["Si", 0.2447, 0.4914, 0.373], ["Si", 0.5028, 0.2535, 0.3719], ["Si", 0.7463, 0.999, 0.3718], ["Si", 0.5003, 0.7492, 0.3735], ["Si", 0.7513, 0.5002, 0.3746], ["Si", 0.125, 0.125, 0.3254], ["Si", 0.375, 0.375, 0.3254], ["Si", 0.125, 0.625, 0.3254], ["Si", 0.375, 0.875, 0.3254], ["Si", 0.625, 0.125, 0.3254], ["Si", 0.875, 0.375, 0.3254], ["Si", 0.625, 0.625, 0.3254], ["Si", 0.875, 0.875, 0.3254], ["Si", 0.0, 0.0, 0.2789], ["Si", 0.25, 0.25, 0.2789], ["Si", 0.0, 0.5, 0.2789], ["Si", 0.25, 0.75, 0.2789], ["Si", 0.5, 0.0, 0.2789], ["Si", 0.75, 0.25, 0.2789], ["Si", 0.5, 0.5, 0.2789], ["Si", 0.75, 0.75, 0.2789], ["Si", 0.125, 0.375, 0.2324], ["Si", 0.375, 0.125, 0.2324], ["Si", 0.125, 0.875, 0.2324], ["Si", 0.375, 0.625, 0.2324], ["Si", 0.625, 0.375, 0.2324], ["Si", 0.875, 0.125, 0.2324], ["Si", 0.625, 0.875, 0.2324], ["Si", 0.875, 0.625, 0.2324], ["Si", 0.0, 0.25, 0.1859], ["Si", 0.25, 0.0, 0.1859], ["Si", 0.0, 0.75, 0.1859], ["Si", 0.25, 0.5, 0.1859], ["Si", 0.5, 0.25, 0.1859], ["Si", 0.75, 0.0, 0.1859], ["Si", 0.5, 0.75, 0.1859], ["Si", 0.75, 0.5, 0.1859], ["Si", 0.125, 0.125, 0.1395], ["Si", 0.375, 0.375, 0.1395], ["Si", 0.125, 0.625, 0.1395], ["Si", 0.375, 0.875, 0.1395], ["Si", 0.625, 0.125, 0.1395], ["Si", 0.875, 0.375, 0.1395], ["Si", 0.625, 0.625, 0.1395], ["Si", 0.875, 0.875, 0.1395], ["Si", 0.999, 0.0003, 0.0945], ["Si", 0.2455, 0.2541, 0.0941], ["Si", 0.9963, 0.5063, 0.0903], ["Si", 0.2508, 0.7481, 0.0928], ["Si", 0.5024, 0.9996, 0.0915], ["Si", 0.7466, 0.2548, 0.0922], ["Si", 0.5031, 0.4978, 0.0933], ["Si", 0.7494, 0.7555, 0.0905], ["Si", 0.1211, 0.3767, 0.0456], ["Si", 0.3778, 0.134, 0.0497], ["Si", 0.129, 0.88, 0.0487], ["Si", 0.376, 0.6196, 0.0478], ["Si", 0.6308, 0.3837, 0.0432], ["Si", 0.8738, 0.1274, 0.0493], ["Si", 0.625, 0.88, 0.0406], ["Si", 0.8799, 0.6403, 0.0414], ["Si", 0.0144, 0.2284, 0.0015], ["Si", 0.2323, 0.0305, 0.0063], ["Si", 0.9938, 0.7911, 0.9955], ["Si", 0.2717, 0.4738, 0.0012], ["Si", 0.4815, 0.2715, 0.0017], ["Si", 0.7773, 0.9948, 0.9973], ["Si", 0.5103, 0.7277, 0.9999], ["Si", 0.7328, 0.5372, 0.9961], ["Hf", 0.1371, 0.9, 0.6476], ["Zr", 0.0777, 0.6075, 0.5936], ["O", 0.206, 0.6627, 0.7905], ["O", 0.7161, 0.9903, 0.6052], ["O", 0.0214, 0.2485, 0.5681], ["O", 0.1219, 0.1253, 0.9935], ["O", 0.3769, 0.3726, 0.9867], ["O", 0.7853, 0.3001, 0.6187], ["O", 0.9606, 0.2382, 0.9499], ["O", 0.7672, 0.6629, 0.766], ["O", 0.5444, 0.2042, 0.5887], ["Zr", 0.5167, 0.3937, 0.8421], ["O", 0.6094, 0.5552, 0.8423], ["Zr", 0.2277, 0.2332, 0.6619], ["O", 0.2924, 0.1483, 0.8147], ["O", 0.6186, 0.632, 0.9828], ["Zr", 0.9261, 0.0973, 0.9054], ["O", 0.4272, 0.9628, 0.6022], ["O", 0.5422, 0.5206, 0.6161], ["O", 0.5061, 0.2019, 0.8543], ["O", 0.1674, 0.5557, 0.6565], ["O", 0.1623, 0.0586, 0.6854], ["Hf", 0.571, 0.8748, 0.6332], ["O", 0.042, 0.1408, 0.8537], ["O", 0.7955, 0.7087, 0.8788], ["Zr", 0.591, 0.7178, 0.7394], ["O", 0.0629, 0.7686, 0.9458], ["Hf", 0.7653, 0.4801, 0.7602], ["O", 0.0142, 0.6396, 0.7293], ["O", 0.6178, 0.0006, 0.8679], ["O", 0.8272, 0.089, 0.6816], ["O", 0.8816, 0.8765, 0.4769], ["Zr", 0.7054, 0.0314, 0.7359], ["O", 0.0493, 0.0347, 0.5016], ["O", 0.6134, 0.5358, 0.7149], ["Zr", 0.9319, 0.2585, 0.8117], ["O", 0.844, 0.159, 0.7656], ["O", 0.1341, 0.643, 0.4809], ["Hf", 0.4547, 0.0418, 0.8245], ["O", 0.134, 0.8898, 0.8673], ["O", 0.3086, 0.3543, 0.6172], ["O", 0.3701, 0.4213, 0.8795], ["O", 0.6015, 0.3063, 0.6773], ["O", 0.3336, 0.266, 0.717], ["O", 0.1643, 0.4596, 0.7417], ["O", 0.9806, 0.8973, 0.6896], ["Hf", 0.0176, 0.4628, 0.6913], ["O", 0.2624, 0.6425, 0.5792], ["O", 0.9827, 0.4691, 0.62], ["O", 0.3066, 0.9212, 0.791], ["O", 0.8889, 0.8975, 0.9824], ["Zr", 0.6389, 0.636, 0.562], ["O", 0.5885, 0.0352, 0.6785], ["Hf", 0.9855, 0.7712, 0.8793], ["O", 0.7794, 0.9125, 0.7863], ["Zr", 0.4026, 0.1222, 0.5656], ["Zr", 0.0479, 0.5587, 0.7982], ["O", 0.9903, 0.003, 0.6089], ["O", 0.7631, 0.5131, 0.5837], ["O", 0.0031, 0.7572, 0.6179], ["Zr", 0.1495, 0.0151, 0.8135], ["O", 0.5349, 0.1988, 0.958], ["O", 0.0564, 0.2773, 0.6819], ["O", 0.8774, 0.9285, 0.8777], ["Zr", 0.6381, 0.1751, 0.9028], ["O", 0.0851, 0.1935, 0.77], ["O", 0.5333, 0.5456, 0.5146], ["O", 0.7962, 0.5019, 0.9482], ["O", 0.8155, 0.1927, 0.8668], ["O", 0.395, 0.4022, 0.7862], ["O", 0.8289, 0.4821, 0.6924], ["O", 0.6261, 0.1306, 0.4824], ["O", 0.3818, 0.5137, 0.692], ["O", 0.2343, 0.7835, 0.683], ["O", 0.2726, 0.9821, 0.9564], ["O", 0.2454, 0.1242, 0.6058], ["Zr", 0.9943, 0.0988, 0.7157], ["O", 0.7262, 0.7261, 0.5134], ["Hf", 0.6957, 0.4499, 0.6462], ["O", 0.1376, 0.4027, 0.8304], ["O", 0.6279, 0.3634, 0.7761], ["Hf", 0.4912, 0.3852, 0.7259], ["Hf", 0.2371, 0.3079, 0.7813], ["O", 0.7577, 0.0684, 0.9481], ["Zr", 0.6732, 0.1548, 0.6343], ["O", 0.3181, 0.7981, 0.4932], ["Hf", 0.0967, 0.0889, 0.562], ["Zr", 0.8888, 0.3696, 0.5643], ["Zr", 0.9116, 0.7999, 0.7484], ["Hf", 0.3627, 0.7603, 0.8158], ["O", 0.7212, 0.7573, 0.6164], ["O", 0.5119, 0.7818, 0.6854], ["O", 0.2611, 0.1845, 0.5193], ["Zr", 0.346, 0.8218, 0.5579], ["O", 0.6523, 0.3611, 0.8917], ["O", 0.9978, 0.5131, 0.5297], ["O", 0.7511, 0.8528, 0.7038], ["O", 0.4531, 0.9936, 0.5162], ["O", 0.4973, 0.7463, 0.5851], ["O", 0.7967, 0.2983, 0.5104], ["O", 0.0238, 0.9614, 0.7678], ["Hf", 0.2199, 0.5134, 0.8876], ["Zr", 0.2519, 0.6323, 0.7216], ["O", 0.8536, 0.4462, 0.8303], ["O", 0.3008, 0.6755, 0.8754], ["Zr", 0.3589, 0.5229, 0.6235], ["O", 0.5567, 0.0684, 0.7711], ["O", 0.4174, 0.6681, 0.7587], ["Zr", 0.8522, 0.8866, 0.6353], ["O", 0.9706, 0.7378, 0.8102], ["O", 0.4251, 0.7708, 0.9577], ["O", 0.1934, 0.9011, 0.5801], ["O", 0.3813, 0.3713, 0.4852], ["O", 0.9445, 0.407, 0.7593], ["Hf", 0.7122, 0.8578, 0.8453], ["O", 0.5548, 0.8078, 0.8064], ["Zr", 0.2898, 0.8357, 0.9181], ["O", 0.3934, 0.9, 0.8696], ["O", 0.2085, 0.5221, 0.9542], ["O", 0.0515, 0.5948, 0.8704], ["Hf", 0.7547, 0.5214, 0.8815]]}, "structure_after_r2scan": {"lattice_angstrom": [[10.88, 0.0, 0.0], [0.0, 10.88, 0.0], [0.0, 0.0, 29.256]], "sites_fractional": [["Si", 0.9787, 0.9757, 0.4578], ["Si", 0.2816, 0.2603, 0.4699], ["Si", 0.0299, 0.5333, 0.4725], ["Si", 0.2341, 0.7295, 0.4541], ["Si", 0.521, 0.0254, 0.4661], ["Si", 0.73, 0.23, 0.4658], ["Si", 0.4781, 0.4781, 0.4682], ["Si", 0.775, 0.7736, 0.4637], ["Si", 0.125, 0.3709, 0.4279], ["Si", 0.3794, 0.1269, 0.4182], ["Si", 0.123, 0.8736, 0.4132], ["Si", 0.376, 0.6115, 0.4161], ["Si", 0.6237, 0.3753, 0.4213], ["Si", 0.8689, 0.1241, 0.4178], ["Si", 0.6231, 0.8749, 0.421], ["Si", 0.8791, 0.6223, 0.4217], ["Si", 0.0005, 0.2518, 0.3748], ["Si", 0.2525, 0.0025, 0.3714], ["Si", 0.9969, 0.7453, 0.3704], ["Si", 0.2441, 0.4906, 0.3727], ["Si", 0.5023, 0.2527, 0.3716], ["Si", 0.7459, 0.9983, 0.3715], ["Si", 0.4993, 0.7482, 0.373], ["Si", 0.7506, 0.4993, 0.374], ["Si", 0.125, 0.125, 0.3254], ["Si", 0.375, 0.375, 0.3254], ["Si", 0.125, 0.625, 0.3254], ["Si", 0.375, 0.875, 0.3254], ["Si", 0.625, 0.125, 0.3254], ["Si", 0.875, 0.375, 0.3254], ["Si", 0.625, 0.625, 0.3254], ["Si", 0.875, 0.875, 0.3254], ["Si", 0.0, 0.0, 0.2789], ["Si", 0.25, 0.25, 0.2789], ["Si", 0.0, 0.5, 0.2789], ["Si", 0.25, 0.75, 0.2789], ["Si", 0.5, 0.0, 0.2789], ["Si", 0.75, 0.25, 0.2789], ["Si", 0.5, 0.5, 0.2789], ["Si", 0.75, 0.75, 0.2789], ["Si", 0.125, 0.375, 0.2324], ["Si", 0.375, 0.125, 0.2324], ["Si", 0.125, 0.875, 0.2324], ["Si", 0.375, 0.625, 0.2324], ["Si", 0.625, 0.375, 0.2324], ["Si", 0.875, 0.125, 0.2324], ["Si", 0.625, 0.875, 0.2324], ["Si", 0.875, 0.625, 0.2324], ["Si", 0.0, 0.25, 0.1859], ["Si", 0.25, 0.0, 0.1859], ["Si", 0.0, 0.75, 0.1859], ["Si", 0.25, 0.5, 0.1859], ["Si", 0.5, 0.25, 0.1859], ["Si", 0.75, 0.0, 0.1859], ["Si", 0.5, 0.75, 0.1859], ["Si", 0.75, 0.5, 0.1859], ["Si", 0.125, 0.125, 0.1395], ["Si", 0.375, 0.375, 0.1395], ["Si", 0.125, 0.625, 0.1395], ["Si", 0.375, 0.875, 0.1395], ["Si", 0.625, 0.125, 0.1395], ["Si", 0.875, 0.375, 0.1395], ["Si", 0.625, 0.625, 0.1395], ["Si", 0.875, 0.875, 0.1395], ["Si", 0.9995, 0.9998, 0.0943], ["Si", 0.2462, 0.2526, 0.0939], ["Si", 0.9968, 0.5055, 0.0903], ["Si", 0.2513, 0.7472, 0.0929], ["Si", 0.5029, 0.9991, 0.0916], ["Si", 0.747, 0.2542, 0.0922], ["Si", 0.5031, 0.4971, 0.0933], ["Si", 0.7499, 0.7551, 0.0902], ["Si", 0.1206, 0.3751, 0.0452], ["Si", 0.3784, 0.132, 0.0492], ["Si", 0.1296, 0.8782, 0.0483], ["Si", 0.375, 0.6184, 0.0477], ["Si", 0.6306, 0.3824, 0.0428], ["Si", 0.8736, 0.1264, 0.0489], ["Si", 0.6244, 0.8792, 0.04], ["Si", 0.8802, 0.6388, 0.0408], ["Si", 0.0155, 0.2249, 0.0015], ["Si", 0.2327, 0.0283, 0.0062], ["Si", 0.9935, 0.7904, 0.9956], ["Si", 0.2725, 0.4715, 0.0016], ["Si", 0.4811, 0.2708, 0.0018], ["Si", 0.7781, 0.9929, 0.9972], ["Si", 0.51, 0.7253, 0.0003], ["Si", 0.7312, 0.5364, 0.9964], ["Hf", 0.1407, 0.9013, 0.6466], ["Zr", 0.077, 0.607, 0.5916], ["O", 0.2053, 0.6596, 0.7899], ["O", 0.7179, 0.9882, 0.6052], ["O", 0.0222, 0.2476, 0.5687], ["O", 0.1231, 0.1229, 0.9923], ["O", 0.3768, 0.3712, 0.9856], ["O", 0.7855, 0.299, 0.6176], ["O", 0.9617, 0.2358, 0.9495], ["O", 0.7664, 0.6607, 0.7651], ["O", 0.5457, 0.2022, 0.5887], ["Zr", 0.5123, 0.3896, 0.8416], ["O", 0.5991, 0.5542, 0.8451], ["Zr", 0.2287, 0.233, 0.6604], ["O", 0.2915, 0.1449, 0.8132], ["O", 0.6177, 0.6307, 0.9819], ["Zr", 0.9252, 0.0955, 0.9055], ["O", 0.4301, 0.9619, 0.6017], ["O", 0.5421, 0.5196, 0.616], ["O", 0.5031, 0.1973, 0.8539], ["O", 0.166, 0.5546, 0.6553], ["O", 0.1636, 0.0589, 0.6845], ["Hf", 0.5739, 0.8735, 0.6326], ["O", 0.0403, 0.1372, 0.8531], ["O", 0.7943, 0.7054, 0.8776], ["Zr", 0.5894, 0.7165, 0.74], ["O", 0.0604, 0.7645, 0.9453], ["Hf", 0.7641, 0.4784, 0.7593], ["O", 0.0134, 0.6388, 0.7279], ["O", 0.6166, 0.997, 0.8673], ["O", 0.8285, 0.0923, 0.6815], ["O", 0.88, 0.875, 0.4775], ["Zr", 0.7068, 0.0306, 0.7357], ["O", 0.045, 0.0352, 0.5017], ["O", 0.6119, 0.5349, 0.7146], ["Zr", 0.9317, 0.2581, 0.8118], ["O", 0.8441, 0.158, 0.7655], ["O", 0.1332, 0.6414, 0.481], ["Hf", 0.4539, 0.0366, 0.8241], ["O", 0.1326, 0.8859, 0.866], ["O", 0.3078, 0.3559, 0.6164], ["O", 0.3603, 0.413, 0.8762], ["O", 0.6021, 0.3056, 0.6769], ["O", 0.3333, 0.2651, 0.7159], ["O", 0.1639, 0.459, 0.7408], ["O", 0.9849, 0.896, 0.6882], ["Hf", 0.0169, 0.4622, 0.6899], ["O", 0.2618, 0.6444, 0.5791], ["O", 0.9817, 0.4698, 0.6188], ["O", 0.3053, 0.9163, 0.7909], ["O", 0.8904, 0.8974, 0.9811], ["Zr", 0.6375, 0.6335, 0.5606], ["O", 0.5903, 0.0347, 0.6783], ["Hf", 0.984, 0.7685, 0.8788], ["O", 0.7781, 0.9089, 0.7853], ["Zr", 0.4054, 0.12, 0.5644], ["Zr", 0.0467, 0.557, 0.7971], ["O", 0.9931, 0.0029, 0.6085], ["O", 0.7616, 0.5105, 0.5824], ["O", 0.0046, 0.7572, 0.6159], ["Zr", 0.1486, 0.0129, 0.813], ["O", 0.5341, 0.1984, 0.9575], ["O", 0.0575, 0.2772, 0.6811], ["O", 0.8764, 0.9259, 0.8768], ["Zr", 0.636, 0.1717, 0.9026], ["O", 0.0842, 0.1921, 0.7693], ["O", 0.5303, 0.5434, 0.5142], ["O", 0.7925, 0.5, 0.9477], ["O", 0.815, 0.1913, 0.8666], ["O", 0.3934, 0.4009, 0.7848], ["O", 0.8282, 0.4801, 0.6916], ["O", 0.6241, 0.1293, 0.4826], ["O", 0.381, 0.5138, 0.691], ["O", 0.2347, 0.781, 0.6815], ["O", 0.2739, 0.9786, 0.9563], ["O", 0.2491, 0.1235, 0.6049], ["Zr", 0.9957, 0.0998, 0.7145], ["O", 0.7235, 0.7229, 0.5119], ["Hf", 0.6963, 0.4485, 0.6449], ["O", 0.1311, 0.3978, 0.8289], ["O", 0.6254, 0.3631, 0.7758], ["Hf", 0.49, 0.3852, 0.7249], ["Hf", 0.236, 0.3059, 0.7806], ["O", 0.7563, 0.0658, 0.9477], ["Zr", 0.6752, 0.1537, 0.6342], ["O", 0.3174, 0.7954, 0.4927], ["Hf", 0.0988, 0.0891, 0.561], ["Zr", 0.8885, 0.3673, 0.5628], ["Zr", 0.9135, 0.7989, 0.7473], ["Hf", 0.3612, 0.7557, 0.8162], ["O", 0.7225, 0.7551, 0.6156], ["O", 0.5152, 0.7835, 0.6858], ["O", 0.261, 0.1823, 0.5183], ["Zr", 0.3482, 0.8218, 0.5567], ["O", 0.6503, 0.3565, 0.8904], ["O", 0.9955, 0.5096, 0.528], ["O", 0.7564, 0.8537, 0.7024], ["O", 0.4531, 0.989, 0.5153], ["O", 0.4978, 0.7446, 0.5852], ["O", 0.7962, 0.2942, 0.5099], ["O", 0.0236, 0.9598, 0.7667], ["Hf", 0.2151, 0.5101, 0.888], ["Zr", 0.2511, 0.6305, 0.7207], ["O", 0.8476, 0.4455, 0.8291], ["O", 0.2984, 0.6702, 0.8755], ["Zr", 0.3589, 0.5238, 0.6223], ["O", 0.5566, 0.0621, 0.7708], ["O", 0.4159, 0.6666, 0.7581], ["Zr", 0.8558, 0.8835, 0.6339], ["O", 0.9697, 0.7361, 0.8094], ["O", 0.4249, 0.7667, 0.9574], ["O", 0.1962, 0.9025, 0.5789], ["O", 0.3805, 0.3693, 0.4849], ["O", 0.9436, 0.4074, 0.7584], ["Hf", 0.7128, 0.8559, 0.8449], ["O", 0.5532, 0.8042, 0.8067], ["Zr", 0.2893, 0.8316, 0.9189], ["O", 0.3916, 0.8956, 0.8695], ["O", 0.2093, 0.5204, 0.9542], ["O", 0.0494, 0.5912, 0.8694], ["Hf", 0.7492, 0.5187, 0.8815]]}, "definitions": "The barrier for holes is the channel's valence edge less the insulator's, and that for electrons is the insulator's conduction edge less the channel's. By our own rule, the glass's valence edge passes over one filled level for every 20 anions, which in oxides usually puts it 0.2 to 0.7 eV under the highest, and with nitrogen can put it further. Its conduction edge passes over up to as many empty levels that are spread over fewer than ten atoms.", "run_times": ["r²SCAN and HSE06 on the channel's crystal in our DFT code (8 atoms): 26 s on 16 vCPUs (Intel Xeon).", "melt, quench and vibrations of the glass with PET-MAD, 6 runs (99 atoms): 1,718 to 1,877 s each on 4 vCPUs (AMD EPYC).", "r²SCAN relaxation of the glass in our DFT code, 6 runs (99 atoms): 141 to 843 s each on 16 vCPUs (AMD EPYC, Intel Xeon).", "levels of the glass in our DFT code, once with HSE06 and twice with dielectric-dependent PBE0, 6 runs (99 atoms): 269 to 452 s each on 16 vCPUs (AMD EPYC).", "melt and quench of the insulator on the channel with PET-MAD, 10 runs (209 atoms): 572 to 1,321 s each on 16 vCPUs (AMD EPYC, Intel Xeon).", "r²SCAN relaxation of the stack in our DFT code, 10 runs (209 atoms): 107 to 210 s each on 16 vCPUs (AMD EPYC, Intel Xeon)."]}